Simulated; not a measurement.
{"formula": "C4H7N3O5S", "space_group": "Cc", "property": "orbital make-up of the electronic states", "method": {"name": "r²SCAN+rVV10, with Löwdin's projections of the states", "program": "our DFT code", "known_error": "In our tests on 61 crystals, our DFT code and VASP agreed within 0.05 eV on a centre and 1 point on a share nine times in ten, but another choice of orbitals often changes a share by 10 to 60% of itself, and typically moves a centre by 0.1 eV, or by 0.3 for an early metal's d and 0.7 for a metal's p."}, "notes": ["Our DFT code projects the states on free atoms' orbitals, made orthogonal by Löwdin's method, and our own script averages over energy, so counts and shares are approximate.", "A shell's centre is the mean energy of the middle 80% of its filled states, over all its element's atoms, and its marks are the means around their 10% and 90% points. Its count includes its share of the bonds, so a formally empty shell has one too.", "Energies are from the valence-band top, and states are counted down to −12 eV. A shell may have gaps between its marks, so its centre is a mean and needn't be a level. Weight in a distant band can pull a mark far out, and the centre too.", "The shares of the highest filled and the lowest empty state are means over any states that are degenerate with them. Those within 0.3 eV can differ, since a flatter band nearby can outweigh that state.", "The rest of the states lies in shells that aren't named, such as most elements' outer s, or in no orbital, as between the atoms.", "The remaining notes are on the crystal's structure and ground state.", "In a crystal of molecules, the gap in r²SCAN+rVV10 was typically 35 to 45% narrower than by G₀W₀ in our tests."], "caution": "Some of these results are doubtful; see the notes after them.", "structure": {"cell": {"a": 14.46, "b": 7.408, "c": 7.352, "beta": 110.24}, "sites": [["C", "4a", 0, 0.0504, 0], ["C", "4a", 0.0288, 0.3674, 0.0244], ["C", "4a", 0.3899, 0.2468, 0.2689], ["C", "4a", 0.4476, 0.0981, 0.3672], ["H", "4a", 0.0776, 0.4714, 0.1081], ["H", "4a", 0.1155, 0.1707, 0.2097], ["H", "4a", 0.1222, 0.1827, 0.6545], ["H", "4a", 0.2732, 0.3445, 0.0443], ["H", "4a", 0.2865, 0.1108, 0.0513], ["H", "4a", 0.3817, 0.4703, 0.7733], ["H", "4a", 0.4263, 0.0382, 0.8173], ["O", "4a", 0.0203, 0.1069, 0.556], ["O", "4a", 0.1881, 0.2464, 0.711], ["O", "4a", 0.2028, 0.4273, 0.4429], ["O", "4a", 0.2121, 0.1004, 0.4337], ["O", "4a", 0.3438, 0.272, 0.6685], ["N", "4a", 0.0547, 0.1959, 0.0882], ["N", "4a", 0.3114, 0.2332, 0.1119], ["N", "4a", 0.4185, 0.4142, 0.3427], ["S", "4a", 0.2386, 0.2633, 0.5546]], "relaxed_in": "r²SCAN+rVV10", "starting_structure": "a measured one from the Crystallography Open Database"}, "values": {"filled_shells": {"C 2p": {"electrons_per_atom": 2.4, "centre_eV": -5.63, "lower_mark_eV": -10.2, "upper_mark_eV": -1.4}, "H 1s": {"electrons_per_atom": 0.5, "centre_eV": -7.17, "lower_mark_eV": -10.8, "upper_mark_eV": -4.2}, "O 2p": {"electrons_per_atom": 4.8, "centre_eV": -3.05, "lower_mark_eV": -7.3, "upper_mark_eV": -0.6}, "N 2p": {"electrons_per_atom": 3.9, "centre_eV": -5.97, "lower_mark_eV": -11.1, "upper_mark_eV": -0.8}, "S 3p": {"electrons_per_atom": 1.3, "centre_eV": -6.21, "lower_mark_eV": -9.0, "upper_mark_eV": -3.8}}, "shares_within_0.3_eV_of_the_valence_band_top_percent": {"C 2p": 45, "N 2p": 40, "O 2p": 14, "the rest": 1}, "shares_within_0.3_eV_of_the_conduction_band_bottom_percent": {"C 2p": 66, "N 2p": 28, "O 2p": 1, "the rest": 5}, "shares_of_the_highest_filled_state_percent": {"C 2p": 47, "N 2p": 36, "O 2p": 15, "the rest": 1}, "shares_of_the_lowest_empty_state_percent": {"C 2p": 68, "N 2p": 25, "O 2p": 2, "the rest": 4}}, "ground_state": {"method": "r²SCAN+rVV10", "program": "our DFT code", "energy_above_hull_meV_per_atom": 96, "magnetic_order": "none"}, "notes_on_the_results": {"notes": ["What a shell has below the lowest energy that is counted, as in the 2s bands of N, O and F, is left out, so its count can be short. That limit may run through a band here, so the marks and centres of C 2p, H 1s and N 2p may depend on it."]}, "run_times": {"this_property": ["Our DFT code, r²SCAN+rVV10 single point with density of states (40 atoms, 4×4×4 k-mesh, 648-point k-mesh for the density of states): 80 s on 16 vCPUs (AMD EPYC)."]}}